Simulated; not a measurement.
{"formula": "Ba3Pd2In", "space_group": "P2_1/c", "property": "electric field gradients and quadrupole couplings", "method": {"name": "r²SCAN", "program": "our DFT code", "known_error": "In our tests on 74 crystals, 83 quadrupole couplings of various elements lay typically 10% from the measured ones, and within 25% four times in five, though small ones can be far off."}, "notes": ["The gradients are for atoms at rest. Vzz is the tensor's principal value of largest size. A coupling is the size of eQVzz/h, for the isotope's tabulated quadrupole moment Q (Stone, IAEA, INDC(NDS)-0833, 2021). A site's number counts its element's sites in the structure's order.", "Spin–orbit coupling is left out, which can move the gradients at and beside In. In our tests it moved some heavy elements' by next to nothing, and Bi's in Bi₂Se₃ by over half."], "caution": "Some of these results are doubtful; see the notes after them.", "values": {"sites": {"Ba1": {"Vzz_1e21_V_per_m2": 5.3, "asymmetry": 0.37, "isotope": "137Ba", "quadrupole_coupling_size_MHz": 30.2, "highest_NQR_line_MHz": 15.5}, "Ba2": {"Vzz_1e21_V_per_m2": 6.93, "asymmetry": 0.94, "isotope": "137Ba", "quadrupole_coupling_size_MHz": 39.5, "highest_NQR_line_MHz": 22.5}, "Ba3": {"Vzz_1e21_V_per_m2": -6.8, "asymmetry": 0.81, "isotope": "137Ba", "quadrupole_coupling_size_MHz": 38.8, "highest_NQR_line_MHz": 21.4}, "Pd1": {"Vzz_1e21_V_per_m2": -10.6, "asymmetry": 0.59, "isotope": "105Pd", "quadrupole_coupling_size_MHz": 168, "highest_NQR_line_MHz": 47.7}, "Pd2": {"Vzz_1e21_V_per_m2": -15.7, "asymmetry": 0.38, "isotope": "105Pd", "quadrupole_coupling_size_MHz": 250, "highest_NQR_line_MHz": 73.0}, "In": {"Vzz_1e21_V_per_m2": 13.3, "asymmetry": 0.28, "Vzz_axis": "at 81° to its shortest bond (to Pd)", "isotope": "115In", "quadrupole_coupling_size_MHz": 249, "highest_NQR_line_MHz": 41.2}}}, "structure": {"cell": {"a": 10.1, "b": 8.725, "c": 13.127, "beta": 132.65}, "sites": [["Ba", "4e", 0.2044, 0.1676, 0.15], ["Ba", "4e", 0.2488, 0.5125, 0.9716], ["Ba", "4e", 0.2549, 0.525, 0.3988], ["Pd", "4e", -0.0338, 0.2089, 0.8172], ["Pd", "4e", 0.467, 0.471, 0.2831], ["In", "4e", 0.3449, 0.7327, 0.7368]], "relaxed_in": "r²SCAN", "starting_structure": "a calculated one from the Alexandria database"}, "ground_state": {"method": "r²SCAN", "program": "our DFT code", "energy_above_hull_meV_per_atom": 42, "magnetic_order": "none"}, "notes_on_the_results": {"notes": ["By Löwdin's projections, In's p orbital along the axis of Vzz holds 0.70 electrons, and the two across it 0.78 each on average. These counts move charge from anions to cations, so they compare only between sites with like neighbours, and to about 0.03 electron. In our tests an imbalance of under 0.2 electron followed the gradient poorly.", "The gradient at Pd1 and Pd2 is what is left of large parts that cancel. In our repeats of gradients over 0.3 × 10²¹ V/m² that passed our other checks, our DFT code's and VASP's sizes differed by over a quarter at 3 of 36 sites of Pd and 12 of 55 of Pt.", "At Ba1, Ba2, Ba3, Pd1 and Pd2, a coarser mesh of k-points may change the gradient by up to a quarter, or by 0.04 × 10²¹ V/m² where it is small.", "Where the asymmetry is near 1, Vzz's sign and axis say little.", "The remaining notes are on the crystal's structure and ground state.", "The crystal's relaxation moved far from the starting structure."]}, "run_times": {"this_property": ["Our DFT code, r²SCAN single point with electric field gradients, 2 runs (24 atoms): 67 s (120 k-points) and 2.9 min (224 k-points) on 16 vCPUs (Intel Xeon).", "Our DFT code, r²SCAN single point (24 atoms, 120 k-points): 2.1 min on 16 vCPUs (Intel Xeon).", "Together these used 98 vCPU-minutes."]}}